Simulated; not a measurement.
{"film": "amorphous GeO₂", "guest": "Rh", "method": "Plane-wave PAW DFT in our DFT code, at Γ, in fixed periodic cells with one added atom of the guest. Many starts were proposed by a learned potential, and r²SCAN found every structure here, with a cutoff of 330 eV, coarse grids and a held total spin. Energies are single points at those structures, with a free spin and the program's search for lower electronic states, in r²SCAN, r²SCAN+rVV10 and PBEsol at 570 eV, and in HSE06 and DD-PBE0 at 510 eV. (The cutoffs are smooth, and the program's warnings quote their upper ends, 10% higher.) Another method may prefer another site, spin or path than r²SCAN's. DD-PBE0 is PBE0 with 1/ε∞ of exact exchange, here 0.4. A full shell with a wide gap was tested for a magnetic state only in r²SCAN. There is no spin–orbit coupling, and no thermal or zero-point term. A cell's highest filled and lowest empty Kohn–Sham levels are given where they lie at the guest, shifted for its images, which can put them outside the gap.", "cells": "The film is modelled by 6 periodic cells, with no surface, which were chosen from 11 for a low energy and a wide gap. First the learned potential PET-MAD-S 1.6 quenched them from the melt at a median rate of about 60 K/ps, with springs to keep hot anions from pairing. r²SCAN, in an earlier build of our DFT code, then aged each by keeping whichever of over 100 local disturbances lowered it, and r²SCAN+rVV10 relaxed it to zero stress. This record uses 2 of them.", "check_against_measurements": "We found no measured energy of solution or charge level to check these against. Ten ions' bonds in silica, two silicate glasses and As₂Se₃ were a mean of 3.7% from those in X-ray absorption, and mostly too long, which missed our mark of 3%. The measured ions have compensating charges nearby, which these lack, and six are in a glass of another composition.", "known_errors": "Cells scatter by a median 0.14 eV, and in 10 trials another seed's first search moved the stablest energy by a mean of 0.15 eV (each about 6% of a typical one), and at worst by 0.65 eV. In cells four times as large, 9 energies at charge +1 moved by a mean of 0.02 eV (about 1%), 16 at +2 by 0.10 eV (2%), and 10 at higher charges by 0.25 eV (5%), and at worst by 0.53 eV. About a tenth of charged sites have a potential that is centred away from the guest, and can be further off. VASP's r²SCAN, at the same structures, differed from 21 energies of solution by a mean of 0.04 eV (1.5%). A search twice as hard found a site over 0.1 eV lower for 16 of 81 charges, and ended that much higher for 3. Real films have rarer and deeper sites, and other defects, than a few small cells do, and their density may differ.", "film_alone": {"atoms_in_a_cell": {"Ge": 36, "O": 72}, "density_g_per_cm3": 3.45, "r²SCAN_permittivity_at_Γ_as_a_median_of_three_cells": {"static": 5.12, "optical": 2.5}, "gap_at_Γ_eV": {"r²SCAN": 4.08, "r²SCAN+rVV10": 4.04, "PBEsol": 3.39, "HSE06": 5.33, "DD-PBE0": 7.73}}, "definitions": "An energy of solution is that of moving one atom from its own crystal (fcc Rh, relaxed in each semilocal method on a dense mesh), or from the vacuum, to the lowest site found in a cell. Any electrons go to or from the middle of that method's gap. A real contact sets another Fermi level, and each eV higher adds the charge × 1 eV, so a negative energy needn't mean that the metal dissolves. A charge is the whole cell's, and needn't be the guest's oxidation state. Its images are corrected by Kumagai and Oba's scheme. Charges from −1 to +3 were tried. A learned potential relaxed over 100 starts in a cell, in its voids and its bonds, and at each charge r²SCAN relaxed the lowest few and some others. The guest replaces no atom, so a slow reaction with the film could end lower. A charge has values only if r²SCAN leaves no loose electron, hole or spin in the film in at least half of the cells, though the film's own bonds may take up or give a pair of electrons. A level under 0 or over the gap lies in a band. Two of the film's atoms count as bonded up to 0.33 Å over their covalent radii's sum, unless both are Si, Ge, B or P and they share two or more N, O or C neighbours. A bond is listed as broken or made only if their distance also changes by over 0.5 Å, and a metal's contacts with metals, Si or Ge aren't listed.", "stablest_charge_at_mid-gap": {"r²SCAN": "+1", "r²SCAN+rVV10": "+1", "PBEsol": "+1", "HSE06": "+1", "DD-PBE0": "+1"}, "references'_moments_μB": {"the_free_atom": 3.0}, "mean_charge_levels_over_the_valence_edge_eV": {"r²SCAN": {"+3/+2": 0.27, "+2/+1": 1.43, "+1/0": 2.46, "0/−1": 3.44}, "r²SCAN+rVV10": {"+3/+2": 0.29, "+2/+1": 1.43, "+1/0": 2.48, "0/−1": 3.39}, "PBEsol": {"+3/+2": 0.27, "+2/+1": 1.22, "+1/0": 1.99, "0/−1": 2.74}, "HSE06": {"+3/+2": 0.88, "+2/+1": 2.35, "+1/0": 3.45, "0/−1": 4.61}, "DD-PBE0": {"+3/+2": 1.97, "+2/+1": 3.78, "+1/0": 5.1, "0/−1": 6.36}}, "methods_agree_on": {"the_stablest_charge": true, "the_sign_from_its_crystal": true, "the_sign_from_the_free_atom": true}, "by_charge": {"−1": {"mean_from_its_crystal_eV": {"r²SCAN+rVV10": 3.53, "PBEsol": 3.59}, "mean_from_the_free_atom_eV": {"r²SCAN+rVV10": -2.26, "PBEsol": -3.08, "HSE06": -0.63, "DD-PBE0": 0.35}}, "+2": {"mean_from_its_crystal_eV": {"r²SCAN": 2.31, "r²SCAN+rVV10": 2.29, "PBEsol": 2.73}, "mean_from_the_free_atom_eV": {"r²SCAN": -3.1, "r²SCAN+rVV10": -3.5, "PBEsol": -3.94, "HSE06": -3.04, "DD-PBE0": -3.3}, "r²SCAN_lowest_sites": {"cell 1": {"charge_correction_in_that_eV": 1.15, "film's_bonds_changed": "none", "guest's_Bader_charge_e": 1.09, "cell's_moment_μB": 1.0, "guest's_Hirshfeld_moment_μB": 0.82, "highest_filled_level": {"over_the_film's_valence_edge_eV": -0.07, "share_on_the_guest": 0.7}, "lowest_empty_level": {"over_the_film's_valence_edge_eV": 2.01, "share_on_the_guest": 0.7}}, "cell 2": {"charge_correction_in_that_eV": 1.11, "film's_bonds_changed": {"made": {"Ge–O": 1}}, "neighbours_Å": "O 2.07, O 2.09, O 2.19, O 2.21", "guest's_Bader_charge_e": 1.16, "cell's_moment_μB": 1.0, "guest's_Hirshfeld_moment_μB": 0.96, "highest_filled_level": {"over_the_film's_valence_edge_eV": -0.36, "share_on_the_guest": 0.72}, "lowest_empty_level": {"over_the_film's_valence_edge_eV": 1.06, "share_on_the_guest": 0.88}}}}, "+3": {"mean_from_its_crystal_eV": {"r²SCAN": 4.08, "r²SCAN+rVV10": 4.01, "PBEsol": 4.16}, "mean_from_the_free_atom_eV": {"r²SCAN": -1.32, "r²SCAN+rVV10": -1.78, "PBEsol": -2.51, "HSE06": -1.26, "DD-PBE0": -1.41}, "r²SCAN_lowest_sites": {"cell 1": {"charge_correction_in_that_eV": 2.55, "film's_bonds_changed": "none", "guest's_Bader_charge_e": 1.43, "cell's_moment_μB": 0, "lowest_empty_level": {"over_the_film's_valence_edge_eV": 0.82, "share_on_the_guest": 0.59}}, "cell 2": {"charge_correction_in_that_eV": 2.19, "film's_bonds_changed": {"broken": {"Ge–O": 1}, "made": {"Ge–O": 1}}, "guest's_Bader_charge_e": 1.41, "cell's_moment_μB": 2.0, "guest's_Hirshfeld_moment_μB": 1.43, "highest_filled_level": {"over_the_film's_valence_edge_eV": -1.38, "share_on_the_guest": 0.56}, "lowest_empty_level": {"over_the_film's_valence_edge_eV": -0.23, "share_on_the_guest": 0.61}}}}}, "doubts": ["Some of these results are doubtful; see the notes after them."], "notes_on_the_results": {"doubts": ["At charge +1, the cells' sites rank quite differently in PBEsol and DD-PBE0 than in r²SCAN, so the mean there is probably too high, and its levels unsure."]}, "run_times": ["the guest's starting places, by geometry alone, 2 runs: 10 to 11 s each on 4 vCPUs (Intel Xeon).", "relaxations with a learned potential, and not DFT, 20 runs (109 atoms): 4 to 26 s each on one shared H100.", "relaxations at each charge, in r²SCAN at the searches' cutoff, in our DFT code, 2 runs (109 atoms): 268 to 276 s each on one H100.", "single points in r²SCAN, then r²SCAN+rVV10, then PBEsol, with the search for lower states, in our DFT code, 12 runs (108 to 109 atoms): 54 to 626 s each on 8 vCPUs (AMD EPYC, AMD EPYC 9755, Intel Xeon).", "single points in HSE06, then DD-PBE0, with the search for lower states, in our DFT code, 2 runs (108 atoms): 15 s each on one H200.", "relaxations at each charge, in r²SCAN at the searches' cutoff, in our DFT code (109 atoms): 1,321 s on 4 vCPUs (AMD EPYC 9755).", "single points in HSE06, then DD-PBE0, with the search for lower states, in our DFT code, 10 runs (109 atoms): 31 to 50 s each on one H100.", "relaxations of the film with the guest taken out, in r²SCAN at the searches' cutoff, in our DFT code, 2 runs (108 atoms): 328 to 349 s each on 4 vCPUs (AMD EPYC).", "the free atom in r²SCAN, in our DFT code (1 atoms): 34 s on 8 vCPUs (AMD EPYC).", "the free atom in r²SCAN+rVV10, in our DFT code (1 atoms): 91 s on 8 vCPUs (Intel Xeon).", "the free atom in PBEsol, in our DFT code (1 atoms): 21 s on 8 vCPUs (AMD EPYC).", "the free atom in HSE06, in our DFT code (1 atoms): 59 s on 8 vCPUs (Intel Xeon).", "the free atom in DD-PBE0, in our DFT code (1 atoms): 83 s on 8 vCPUs (AMD EPYC).", "the guest's own crystal, relaxed in r²SCAN, in our DFT code (1 atoms): 12 s on 8 vCPUs (AMD EPYC).", "the guest's own crystal, relaxed in r²SCAN+rVV10, in our DFT code (1 atoms): 25 s on 8 vCPUs (Intel Xeon).", "the guest's own crystal, relaxed in PBEsol, in our DFT code (1 atoms): 13 s on 8 vCPUs (AMD EPYC)."]}